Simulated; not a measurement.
{"step": "PFO* → PO* + F*", "face": "Rh(211)", "about": "Part of a network of reactions for the thermal atomic layer deposition of Rh on itself. The slab was cut from the crystal at rev-vdW-DF2's lattice (a = 3.811 Å), and is 8.4 Å thick, with its lowest 50% of atoms held. It has (111) terraces three atoms wide, between (100) steps. In rev-vdW-DF2's tests of this slab with Cl, CO and an adatom, a finer k-mesh than the energies' moved an energy of adsorption by up to 0.02 eV (1.3%), a wider cell (where the site was the same) by 0.006 eV (0.4%), and more held layers by 0.03 eV (1.7%), where the percentages are of those energies' mean size. The clean slab has no moment in rev-vdW-DF2, but r²SCAN+rVV10 has a magnetic state that is 2 meV an atom lower, which isn't used.", "method": "Plane-wave PAW DFT in our DFT code. rev-vdW-DF2 made the structures and vibrations, from starts that learned potentials proposed, and r²SCAN+rVV10, optB88-vdW and RPBE are single points on those structures. optB88-vdW is close kin to rev-vdW-DF2, so their agreement shows little, and RPBE has no dispersion, so it binds large fragments too weakly. A star marks what is adsorbed. Each fragment is alone in its cell on a clean face, where a film that grows is crowded and rough. Energies are electronic, with no zero-point energy unless they say so. The slab is Rh72, with its lowest 36 atoms held, in a cell of 1.07 nm² by 25 Å, with a dipole correction. Its k-mesh is 2×2 shifted for structures and 3×3 for energies, which are extrapolated from a Gaussian smearing of 0.2 eV. Each energy had a search for lower electronic states. rev-vdW-DF2's also tested for a magnet, and the other methods have spin only where it found one. Wavenumbers are with the slab held still, so by the reduced mass the stretch of a bond to one of its atoms is too low, by up to about half where that atom is much the lighter. Reactants and products are each at their lowest found, and apart, from runs that aren't among those timed here. Atoms count as bonded within 1.22 times the sum of their covalent radii plus 0.1 Å, and hollows of different stacking aren't told apart.", "search": "The learned potential PET-MAD began 18 scans and 40 guesses with the bonds half made, and refined the lowest, which it also tried at 24 other places. Another learned potential climbed from 32 copies of the lowest tops. DFT tried 3 of the lowest paths, and a lower one may exist. Moves between sites and conformers are taken to be faster than the step. One calculator jumped between all these structures, which is the likely cause of any warning on its trajectory's energy.", "known_errors": ["Against 15 barriers of small molecules on Ru, Rh, Ir and NiAl, derived from measurements (three are those of functionals that match molecular beams, one of them RPBE), the mean absolute error was 0.41 eV (46% of the mean size) in rev-vdW-DF2, 0.50 (55%) in r²SCAN+rVV10, 0.35 (39%) in optB88-vdW and 0.16 (18%) in RPBE. On average rev-vdW-DF2 put the 7 from the gas 0.56 eV (77%) too low, the 5 splittings on the surface 0.29 eV (31%) too low and the 3 recombinations 0.28 eV (22%) too high. In rev-vdW-DF2, 29 differences between them of over 0.2 eV (0.87 on average) were 58% off, and 86% had the right sign. So rev-vdW-DF2 missed our pass mark (0.2 eV and 25%, with differences under 50% off and 85% right in sign). RPBE met it. Trends between faces are barely tested. No measured case had a halogen, a precursor or a large ligand, or was on Mo or a silicide.", "A random 162 steps were searched again on PET-MAD alone, about three times as hard and from another seed. In rev-vdW-DF2 its top was over 0.1 eV lower (about 14% of a typical barrier) in 24, and that much higher in 11. Only 10 of the lower ones were converged saddles that lead to the products, and those were at most 0.5 eV lower.", "As a test of the program alone, VASP made r²SCAN+rVV10 single points on the same structures for 1099 steps of smaller fragments without spin. Its barriers differed from our DFT code's by a mean 0.004 eV (0.6% of their mean size), and by at most 0.03."], "outcome": "The top is a saddle that was converged on DFT's forces, with a negative curvature along its mode. DFT relaxations from its two sides gave the structures before and after it. Those could stop at 0.05 eV/Å, so either may be a shelf and no true minimum.", "top_above_the_reactants_eV": {"rev-vdW-DF2": 0.69, "r²SCAN+rVV10": 0.75, "optB88-vdW": 0.73, "RPBE": 0.65, "range": "0.10 eV, 14% of their mean size (0.06 eV without RPBE)"}, "reaction_energy_eV": {"rev-vdW-DF2": -0.34, "r²SCAN+rVV10": -0.43, "optB88-vdW": -0.31, "RPBE": -0.39, "range": "0.12 eV, 33% of their mean size (0.12 eV without RPBE)", "signs": "agree"}, "rates": {"about": "By transition-state theory, at kT/h over the highest in free energy of the top and the two sides, with no tunnelling, diffusion or count of equivalent paths. Where two fragments meet, a constant is per site, and is to be multiplied by both coverages. The adsorbate's atoms vibrate harmonically on a rigid slab, with imaginary modes and those under 50 cm⁻¹ raised to that, which understates the entropy of what is loosely bound.", "°C": [200, 300, 400], "forward": {"rev-vdW-DF2_zero_point_change_to_the_top_eV": -0.04, "rev-vdW-DF2_prefactor_over_the_top_at_300_°C_per_s": "5.6e+12", "log10_rate_constant_per_s": {"rev-vdW-DF2": [5.7, 7.0, 7.9], "r²SCAN+rVV10": [5.1, 6.5, 7.5], "optB88-vdW": [5.4, 6.7, 7.6], "RPBE": [6.2, 7.3, 8.2], "range": [1.1, 0.8, 0.7], "range_without_RPBE": [0.6, 0.5, 0.4]}}, "backward": {"rev-vdW-DF2_zero_point_change_to_the_top_eV": -0.01, "rev-vdW-DF2_prefactor_over_the_top_at_300_°C_per_s": "5.0e+12", "log10_rate_constant_per_s": {"rev-vdW-DF2": [1.8, 3.7, 5.1], "r²SCAN+rVV10": [0.2, 2.4, 4.0], "optB88-vdW": [1.8, 3.7, 5.1], "RPBE": [1.7, 3.7, 5.0], "range": [1.6, 1.3, 1.1], "range_without_RPBE": [1.6, 1.3, 1.1]}}}, "in_rev-vdW-DF2": {"apart": {"PFO*": "O to 1 Rh; P to 4 Rh", "F*": "F to 2 Rh", "PO*": "O to 1 Rh; P to 5 Rh"}, "along_the_path": {"before": {"eV_against_the_top_on_the_structures_mesh": -0.51, "parting_P2–F3_Å": 1.61, "bonded": "O to 1 Rh; P to 4 Rh"}, "top": {"eV_against_the_top_on_the_structures_mesh": 0.0, "parting_P2–F3_Å": 2.2, "bonded": "O to 1 Rh; P to 5 Rh; F to 1 Rh"}, "after": {"eV_against_the_top_on_the_structures_mesh": -0.92, "parting_P2–F3_Å": 3.58, "bonded": "O to 1 Rh; P to 5 Rh; F to 2 Rh"}}, "at_the_top": {"bonds_to_the_slab_Å": {"O1–Rh(s)": [2.27], "P2–Rh(s)": [2.33, 2.33, 2.33, 2.49, 2.74], "F3–Rh(s)": [2.07]}, "own_bonds_Å": {"O1–P2": 1.54, "P2–F3": 2.2}, "bader_charge_e": -0.55, "bader_charges_e": {"O1": -1.25, "P2": 1.3, "F3": -0.6}, "work_function_eV": {"clean": 5.15, "with_it": 5.78}, "d_band_centre_of_the_bonded_atoms_when_clean_eV": -1.76, "largest_move_of_a_slab_atom_Å": 0.12, "wavenumbers_cm-1": "170i 74 154 184 234 263 280 411 976", "structure_Å": "O1 0.00 0.00 1.30; P2 -0.79 -1.03 0.46; F3 -0.47 -2.64 1.92; Rh(s) 0.85 0.89 -0.61; Rh(s) 0.50 -1.70 -1.35; Rh(s) -1.62 0.06 -1.43; Rh(s) -2.99 -1.68 0.06; Rh(s) -0.90 -3.49 0.08"}}, "run_times": ["a search for a fragment's poses with the learned potential PET-MAD (75 atoms): 487 s on 16 vCPUs (AMD EPYC).", "a search for a step's saddles with the learned potential PET-MAD (75 atoms): 2,654 s on 16 vCPUs (Intel Xeon).", "rev-vdW-DF2 search for a saddle and its ends in our DFT code, with the learned potential PET-MAD choosing the steps (75 atoms): 2,769 s on 16 vCPUs (Intel Xeon).", "rev-vdW-DF2 relaxation of a slab in our DFT code (72 atoms): 34 s on 16 vCPUs (AMD EPYC).", "rev-vdW-DF2 single point on a slab in our DFT code, with a search for lower electronic states, 3 runs (72 to 75 atoms): 25 to 1,139 s each on 16 vCPUs (AMD EPYC, Intel Xeon).", "r²SCAN+rVV10 single point on a slab in our DFT code, with a search for lower electronic states, 2 runs (72 to 75 atoms): 122 to 162 s each on 16 vCPUs (AMD EPYC).", "optB88-vdW single point on a slab in our DFT code, with a search for lower electronic states, 2 runs (72 to 75 atoms): 38 to 120 s each on 16 vCPUs (AMD EPYC, Intel Xeon).", "RPBE single point on a slab in our DFT code, with a search for lower electronic states, 2 runs (72 to 75 atoms): 29 to 58 s each on 16 vCPUs (AMD EPYC).", "searches for saddles and their ends with a learned potential, and not DFT (75 atoms): 22 s on one shared H100.", "rev-vdW-DF2 force constants of an adsorbate by finite differences in our DFT code (75 atoms): 281 s on 16 vCPUs (AMD EPYC)."]}